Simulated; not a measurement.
{"formula": "K2NaGaF6", "space_group": "Fm-3m", "property": "band gap under pressure", "method": {"name": "r²SCAN, from cells of slightly less and more volume with the shape and atoms relaxed, at 0 K", "program": "dft", "known_error": "In our tests of r²SCAN on nine mostly stiff crystals without moments, the gap's dE/d ln V was on average 1.0 eV from the measured one and its dE/dP 7 meV per GPa, though a soft crystal's error per GPa can be many times that."}, "notes": ["The remaining notes are on the crystal's structure and ground state.", "The gap of a halide in r²SCAN is typically 25 to 35% too narrow, by our tests."], "values": {"gap_slope_with_pressure_meV_per_GPa": 110, "gap_slope_with_log_volume_eV": -5.79, "least_direct_gap_slope_with_log_volume_eV": -5.79, "hydrostatic_bulk_modulus_GPa": 52.6}, "measured": ["Measured: bulk modulus 51.3 GPa."], "structure": {"cell": {"a": 8.213}, "sites": [["K", "8c", 0.25, 0.25, 0.25], ["Na", "4a", 0, 0, 0], ["Ga", "4b", 0.5, 0.5, 0.5], ["F", "24e", 0.2696, 0, 0]], "relaxed_in": "r²SCAN", "starting_structure": "a calculated one from the Materials Project"}, "ground_state": {"method": "r²SCAN", "program": "dft", "energy_above_hull_meV_per_atom": 0, "band_gap_eV": 7.32, "magnetic_order": "none"}, "notes_on_the_results": {"notes": ["With 2% less and more volume (steps of 0.02 in ln V), and the shape and atoms relaxed, the pressure changes by +1.11 and −0.99 GPa, which is a bulk modulus of 52.6 GPa.", "The r²SCAN gap changes by +118 meV when squeezed and by −114 meV when stretched, so dE/d ln V is −5.79 eV and dE/dP is 110.0 meV per GPa.", "The gap stays direct, so the least direct gap has nearly the same slope."]}, "run_times": {"this_property": ["r²SCAN relaxation in a fixed cell, 3 runs (10 atoms, 7×7×7 k-mesh, 3 steps): 17 to 20 s each on 4 vCPUs (Intel Xeon), summing to 55 s.", "r²SCAN single point with band energies, 3 runs (10 atoms, 4×4×4 k-mesh, bands at 22 k-points): 7 to 8 s each on 4 vCPUs (Intel Xeon), summing to 23 s.", "Together these used 5.2 vCPU-minutes."]}}